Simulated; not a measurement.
{"formula": "Y11In6Ge4", "space_group": "I4/mmm", "property": "Bader charges", "method": {"name": "r²SCAN, with Bader's analysis of the density", "program": "our DFT code", "known_error": "In our tests on over 100 crystals, our DFT code's and VASP's mean charges of an element differed by 0.01 e in the median, and by about 0.3 e at most, in perchlorates, where our DFT code's match a calculation with all the electrons."}, "notes": ["Sites are numbered by element in the order of the structure's list, and are given only where an element's atoms differ by 0.05 e or more.", "A Bader charge is not an oxidation state: in a salt it's usually smaller, and in an alloy it also counts how the atoms share the space.", "Our own script averages the atoms' charges, and gives any maximum of the density on a bond between two like atoms of a non-metal or metalloid to those atoms.", "Electrons between the atoms, as in an electride, count as an atom's unless the density has a maximum there."], "values": {"mean_charges_e": {"Y": 1.56, "In": -1.38, "Ge": -2.2}, "charges_of_unlike_sites_e": {"Y1": 1.55, "Y2": 1.6, "Y3": 1.57, "Y4": 1.52, "In1": -0.91, "In2": -1.62, "Ge1": -2.22, "Ge2": -2.26, "Ge3": -2.16}, "mean_basin_volumes_Å3": {"Y": 17.8, "In": 34.0, "Ge": 35.1}}, "structure": {"cell": {"a": 11.504, "c": 16.328}, "sites": [["Y", "4e", 0, 0, 0.3328], ["Y", "8h", 0.1689, 0.1689, 0], ["Y", "16n", 0, 0.2501, 0.1876], ["Y", "16n", 0, 0.3453, 0.3989], ["In", "8h", 0.3718, 0.3718, 0], ["In", "16m", 0.2063, 0.2063, 0.3294], ["Ge", "4d", 0, 0.5, 0.25], ["Ge", "4e", 0, 0, 0.1228], ["Ge", "8i", 0.3467, 0, 0]], "relaxed_in": "r²SCAN", "starting_structure": "a calculated one from the Materials Project"}, "ground_state": {"method": "r²SCAN", "program": "our DFT code", "energy_above_hull_meV_per_atom": 0, "magnetic_order": "none"}, "run_times": {"this_property": ["Our DFT code, r²SCAN single point with Bader charges (42 atoms, 5×5×5 k-mesh): 63 s on 16 vCPUs (AMD EPYC)."]}}